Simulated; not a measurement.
{"formula": "Rb2Be2Si2O7", "space_group": "Pnn2", "property": "electric field gradients and quadrupole couplings", "method": {"name": "r²SCAN", "program": "dft", "known_error": "In our tests on 74 crystals, 83 quadrupole couplings of various elements lay typically 10% from the measured ones, and within 25% four times in five, though small ones can be far off."}, "notes": ["The gradients are for atoms at rest. Vzz is the tensor's principal value of largest size. A coupling is the size of eQVzz/h, for the isotope's tabulated quadrupole moment Q (Stone, IAEA, INDC(NDS)-0833, 2021). A site's number counts its element's sites in the structure's order.", "The remaining notes are on the crystal's structure and ground state.", "The gap in r²SCAN is typically 20 to 30% too narrow, by our tests."], "values": {"sites": {"Rb1": {"Vzz_1e21_V_per_m2": -4.03, "asymmetry": 0.61, "Vzz_axis": "at 48° to its shortest bond (to O)", "isotope": "87Rb", "quadrupole_coupling_size_MHz": 13.0, "highest_NQR_line_MHz": 6.9}, "Rb2": {"Vzz_1e21_V_per_m2": -3.23, "asymmetry": 0.08, "Vzz_axis": "at 38° to its shortest bond (to O)", "isotope": "87Rb", "quadrupole_coupling_size_MHz": 10.4, "highest_NQR_line_MHz": 5.23}, "Be": {"Vzz_1e21_V_per_m2": 1.2, "asymmetry": 0.01, "isotope": "9Be", "quadrupole_coupling_size_MHz": 1.53, "highest_NQR_line_MHz": 0.765}, "Si": {"Vzz_1e21_V_per_m2": 2.79, "asymmetry": 0.05}, "O1": {"Vzz_1e21_V_per_m2": 9.2, "asymmetry": 0.02, "isotope": "17O", "quadrupole_coupling_size_MHz": 5.7, "highest_NQR_line_MHz": 1.71}, "O2": {"Vzz_1e21_V_per_m2": 5.87, "asymmetry": 0.42, "isotope": "17O", "quadrupole_coupling_size_MHz": 3.63, "highest_NQR_line_MHz": 1.05}, "O3": {"Vzz_1e21_V_per_m2": 5.78, "asymmetry": 0.47, "isotope": "17O", "quadrupole_coupling_size_MHz": 3.58, "highest_NQR_line_MHz": 1.03}, "O4": {"Vzz_1e21_V_per_m2": 5.89, "asymmetry": 0.46, "isotope": "17O", "quadrupole_coupling_size_MHz": 3.64, "highest_NQR_line_MHz": 1.05}}}, "structure": {"cell": {"a": 5.146, "b": 8.307, "c": 8.917}, "sites": [["Rb", "2a", 0, 0, 0], ["Rb", "2b", 0, 0.5, 0.0518], ["Be", "4c", 0.0026, 0.257, 0.6869], ["Si", "4c", 0.0022, 0.1976, 0.3561], ["O", "2a", 0, 0, 0.3665], ["O", "4c", 0.0765, 0.2634, 0.5208], ["O", "4c", 0.215, 0.2461, 0.8064], ["O", "4c", 0.2166, 0.2499, 0.2334]], "relaxed_in": "r²SCAN", "starting_structure": "a calculated one from the Materials Project"}, "ground_state": {"method": "r²SCAN", "program": "dft", "energy_above_hull_meV_per_atom": 2, "magnetic_order": "none"}, "run_times": {"this_property": ["r²SCAN single point with electric field gradients (26 atoms, 108 k-points): 7 s on 16 vCPUs (AMD EPYC)."]}}